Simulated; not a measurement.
{"formula": "Rb3MgNi2F9", "space_group": "P-3m1", "property": "band gap", "method": {"name": "HSE06, without phonons or spin–orbit coupling", "program": "dft", "known_error": "In our tests on 44 magnetic insulators of 3d metals, HSE06 missed the measured gap, mostly an edge of absorption, by 0.7 eV on average, and was usually too wide."}, "notes": ["Excitations within a partly filled d shell can absorb light far below this gap.", "The remaining notes are on the crystal's structure and ground state.", "r²SCAN+U can choose the wrong magnetic order, or give one to a crystal that really has none."], "values": {"band_gap_eV": 6.4, "gap_type": "direct", "valence_top_at": "L", "conduction_bottom_at": "L", "least_direct_gap_eV": 6.4, "sizes_of_the_largest_moments_within_atomic_spheres_μB": {"Ni": 1.77}}, "structure": {"cell": {"a": 5.756, "c": 7.051}, "sites": [["Rb", "1a", 0, 0, 0], ["Rb", "2d", "1/3", "2/3", 0.3307], ["Mg", "1b", 0, 0, 0.5], ["Ni", "2d", "1/3", "2/3", 0.8305], ["F", "3e", 0.5, 0, 0], ["F", "6i", 0.1658, 0.8342, 0.665]], "relaxed_in": "r²SCAN+U (U = 2.4 eV on Ni)", "starting_structure": "a calculated one from the Alexandria database"}, "ground_state": {"method": "r²SCAN+U", "program": "dft", "energy_above_hull_meV_per_atom": 1, "band_gap_eV": 5.28, "magnetic_order": "antiferromagnetic"}, "run_times": {"this_property": ["HSE06 single point with band energies (15 atoms, 36 k-points, bands at 3 k-points, spin-polarised): 66 s on 16 vCPUs (Intel Xeon)."]}}